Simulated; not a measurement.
{"formula": "C4H12F6N10Si", "space_group": "P-1", "property": "refractive index and optical absorption", "method": {"name": "r²SCAN+rVV10 by independent particles, moved to HSE06's gap, without excitons, local fields, phonons or spin–orbit coupling", "program": "dft", "known_error": "In our tests on three crystals of molecules or rare-gas atoms the refractive index was 6 to 9% too high, partly because their relaxed cells are denser than the measured ones."}, "notes": ["Local fields, which are strong in a molecule or a molecular ion, would lower the index most along its bonds, and can halve the birefringence.", "The onsets rest on HSE06's gap, which is too narrow in such crystals, and leave out excitons, which lower a real edge and so take back much of that error, or reverse it. In our two tests, that gap lay 0.3 and 0.4 eV above the measured edge of absorption.", "Coordinates of k are in the reciprocal axes of the conventional cell.", "The remaining notes are on the crystal's structure and ground state.", "In a crystal of molecules, the gap in r²SCAN+rVV10 was typically 35 to 45% narrower than by G₀W₀ in our tests."], "structure": {"cell": {"a": 6.086, "b": 7.372, "c": 7.385, "alpha": 97.72, "beta": 106.95, "gamma": 110.67}, "sites": [["Si", "1a", 0, 0, 0], ["C", "2i", 0.1478, 0.7795, 0.4989], ["C", "2i", 0.2475, 0.4075, 0.6925], ["N", "2i", 0.0925, 0.4675, 0.7529], ["N", "2i", 0.0977, 0.2478, 0.5351], ["N", "2i", 0.159, 0.6457, 0.3696], ["N", "2i", 0.342, 0.9335, 0.6418], ["N", "2i", 0.4966, 0.484, 0.768], ["H", "2i", 0.1344, 0.5935, 0.8552], ["H", "2i", 0.1538, 0.1735, 0.4431], ["H", "2i", 0.31, -0.008, 0.7591], ["H", "2i", 0.4038, 0.575, 0.2929], ["H", "2i", 0.408, 0.3828, 0.1273], ["H", "2i", 0.4839, 0.0652, 0.3278], ["F", "2i", 0.0381, 0.7865, 0.9452], ["F", "2i", 0.1607, 0.0368, 0.2425], ["F", "2i", 0.2743, 0.1317, 0.9721]], "relaxed_in": "r²SCAN+rVV10", "starting_structure": "a calculated one from the Materials Project"}, "values": {"refractive_index_at_long_wavelengths": 1.6, "electronic_permittivity": 2.56, "refractive_index_at_589_nm": 1.62, "refractive_index_at_589_nm_by_polarisation": {"at 39° from c": 1.43, "at 36° from a": 1.69, "at 54° from a": 1.73}, "birefringence_at_long_wavelengths": 0.279, "birefringence_at_589_nm": 0.298, "abbe_number": 44, "onset_of_direct_absorption_at_1_per_μm_eV": 5.77, "onset_above_band_gap_eV": 0.3, "onset_of_direct_absorption_at_10_per_μm_eV": 5.83, "direct_absorption_at_589_nm_per_μm": 0, "efficiency_of_an_ideal_solar_cell_0.5_μm_thick_by_direct_absorption_percent": 0.0}, "ground_state": {"method": "r²SCAN+rVV10", "program": "dft", "energy_above_hull_meV_per_atom": 79, "magnetic_order": "none"}, "notes_on_the_results": {"notes": ["Every transition is moved up by 0.98 eV, which makes the least direct gap 5.46 eV, as in HSE06. That is also its band gap.", "The transition across r²SCAN+rVV10's least direct gap, at the zone-boundary point k = (−0.5, 0.5, 0.5), is forbidden or nearly so: its Kane energy 2|p|²/m is under 0.01 eV. The first transition at that point whose mean Kane energy is 1 eV or more lies 0.35 eV higher.", "Direct absorption that is under 1 per μm, but can still matter in a thick piece, begins at the least direct gap of 5.46 eV.", "Some polarisation reaches 1 per μm at 5.61 eV, and at 6.04 eV all of them do, a spread of 0.43 eV. The first polarisation lies nearly perpendicular to the bc plane and the last at 21° from c, 78° apart.", "Up to 12 eV, the mean ε₂, smoothed by 0.1 eV, has 5 peaks, of which the lowest in energy and the most prominent are 2.6 at 6.1 eV, 2.6 at 6.6 eV, 1.5 at 7.6 eV and 1.4 at 10.2 eV."]}, "run_times": {"this_property": ["HSE06 single point with band energies (33 atoms, 3×3×3 k-mesh, bands at 7 k-points): 15 s on 16 vCPUs (Intel Xeon).", "r²SCAN+rVV10 single point with independent-particle optics (33 atoms, 60 k-points, 30-point k-mesh for the optics, 136 bands, k·p interpolation between the k-points): 20 s on 16 vCPUs (AMD EPYC).", "r²SCAN+rVV10 single point with independent-particle optics (33 atoms, 60 k-points, 1 k-point for the optics, 49 empty bands): 15 s on 16 vCPUs (AMD EPYC).", "Together these used 13 vCPU-minutes."]}}